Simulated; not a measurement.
{"formula": "Ca3LaY2Te6", "space_group": "C2/m", "property": "optical response and colour of a metal", "method": {"name": "r²SCAN+rVV10", "program": "dft", "known_error": "In our tests on 21 metals, its reflectance near 633 nm missed the measured one by 4 percentage points in the median, but by 19 to 28 in copper, TiN and AuAl₂, and in an earlier test by 38 in VN."}, "notes": ["The spectrum is that of independent particles, without local fields or spin–orbit coupling. The free electrons' damping isn't calculated, but taken as 0.1 eV. The transitions between bands are smeared by 0.1 eV, and their lifetimes, which would smooth peaks and dips, are left out.", "A reflectance is a flat surface's at normal incidence, and the colour is that of its mirror reflection in daylight. They and ε are means over polarisations. The film is free-standing and has that mean ε, and the sunlight is AM1.5G. The sphere is far smaller than the wavelength, and a value for a range is a mean over photon energy. The dip is the lowest clear local minimum from 390 to 750 nm, and its place is only rough.", "r²SCAN+rVV10 misplaces the f levels of La, so the transitions from or to them are unreliable.", "The lowest plasmon is taken as the first energy at which ε₁ rises through zero with an ε₂ under 2, or under 5 if that zero is sharp. The strongest peak of energy loss can lie far higher."], "structure": {"cell": {"a": 7.651, "b": 13.241, "c": 7.766, "beta": 109.32}, "sites": [["Ca", "2a", 0, 0, 0], ["Ca", "4g", 0, 0.3374, 0], ["La", "2d", 0, 0.5, 0.5], ["Y", "4h", 0, 0.1675, 0.5], ["Te", "4i", 0.2396, 0, 0.7492], ["Te", "8j", 0.2441, 0.1717, 0.2482]], "relaxed_in": "r²SCAN+rVV10", "starting_structure": "a calculated one from the Alexandria database"}, "values": {"unscreened_plasma_energy_of_free_electrons_eV": 3.78, "least_unscreened_plasma_energy_over_polarisations_eV": 3.1, "polarisation_of_plasmon_and_onset": "in the direction in which the crystal conducts best", "lowest_plasmon_eV": 1.58, "interband_onset_eV": null, "width_of_clear_window_above_plasmon_eV": 0.0, "reflectance_percent": {"450 nm": 21, "550 nm": 14, "633 nm": 11, "650 nm": 11}, "permittivity_at_633_nm": {"ε1": 2.8, "ε2": 1.9}, "dip_in_reflectance": {"wavelength_nm": 660, "reflectance_percent": 11}, "interband_ε2": {"0.5 eV": 1.0, "0.75 eV": 4.6, "1 eV": 3.9, "1.25 eV": 1.7, "1.5 eV": 1.6, "2 eV": 1.7, "3 eV": 3.0, "5 eV": 8.9}, "colour_CIELAB": {"L*": 44, "a*": 2, "b*": -15, "C*": 15}, "sunlight_absorbed_by_an_opaque_piece_percent": 64, "daylight_through_a_10_nm_film_percent": 81, "width_of_hyperbolic_range_eV": 0.0, "absorption_of_a_small_sphere_in_water_um2_per_um3": {"400 to 700 nm": 7.1, "700 to 1350 nm": 24}, "mean_interband_ε2_from_800_to_2500_nm": 2.9}, "ground_state": {"method": "r²SCAN+rVV10", "program": "dft", "energy_above_hull_meV_per_atom": 37, "magnetic_order": "none"}, "notes_on_the_results": {"notes": ["The free electrons' plasma energy is 3.78 eV (4.1 along a, 4.1 along b and 3.1 perpendicular to the ab plane). The plasmon is given for light polarised in the direction in which the crystal conducts best. With the transitions between bands, the lowest plasmon lies at 1.58 eV, where that polarisation's ε₁ rises through zero and ε₂, with the free electrons' part, is 1.8.", "Up to 8 eV, the mean ε₂ of the transitions between bands has local peaks of 7.4 at 0.9 eV, 2.1 at 1.7 eV and 10 at 5.7 eV. For light polarised in the direction in which the crystal conducts best, the ε₂ of the transitions between bands is already over 1 at 0.3 eV, the lowest energy that is looked at, so no onset is given. But it falls under 1 higher up. Counting only energies below 5 eV, it stays there longest from 0.49 eV, and that stretch ends at 0.70 eV. It is over 1 at the plasmon, so no clear window, in which it would stay under 1, opens there.", "At 633 nm, depending on the polarisation, the reflectance runs from 8 to 16%, a contrast of 7 points by the unrounded values.", "Between 0.5 and 5 eV, a small sphere of it in water absorbs with its most prominent peak at 1.29 eV, where its cross-section for each volume is 62 μm² per μm³ and ε is −3.5 + 1.9i for the polarisation that absorbs most. The sphere's plasmon needs ε₁ near −3.5 and a small ε₂.", "From 1.39 eV to 1.58 eV, ε₁ is negative for one polarisation and positive for another, and that is the widest of several such stretches. But to count as hyperbolic it has to be larger in size than ε₂ in both, and no such range is 0.05 eV wide. Within that stretch it comes nearest at 1.45 eV, where ε is −1.2 + 1.8i along b and 1.3 + 2.1i perpendicular to the ab plane."]}, "run_times": {"this_property": ["r²SCAN+rVV10 single point with independent-particle optics (12 atoms, 192 k-points, 96-point k-mesh for the optics, 218 bands, k·p interpolation between the k-points): 1.7 min on 16 vCPUs (AMD EPYC)."]}}